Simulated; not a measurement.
{"formula": "C19H11Br2NO", "space_group": "P-1", "property": "band gap", "method": {"name": "HSE06, without phonons or spin–orbit coupling, but for the values that name the coupling", "program": "dft", "known_error": ""}, "notes": ["Coordinates of k are in the reciprocal axes of the conventional cell."], "values": {"band_gap_eV": 3.46, "gap_type": "indirect, but nearly direct", "valence_top_at": "zone-boundary point k = (0.5, 0.5, 0)", "conduction_bottom_at": "zone-boundary point k = (0.5, 0, 0)", "least_direct_gap_eV": 3.47, "least_direct_gap_at": "zone-boundary point k = (0.5, 0.5, 0)", "band_gap_with_spin_orbit_eV": 3.46}, "structure": {"cell": {"a": 7.155, "b": 11.103, "c": 11.31, "alpha": 61.5, "beta": 78.64, "gamma": 72.29}, "sites": [["C", "2i", 0.016, 0.2707, 0.1001], ["C", "2i", 0.0799, 0.3475, 0.9679], ["C", "2i", 0.1314, 0.23, 0.2049], ["C", "2i", 0.2194, 0.7505, 0.2931], ["C", "2i", 0.2232, 0.61, 0.3386], ["C", "2i", 0.235, 0.8044, 0.3787], ["C", "2i", 0.2482, 0.2701, 0.5214], ["C", "2i", 0.244, 0.5215, 0.4757], ["C", "2i", 0.2549, 0.3732, 0.5559], ["C", "2i", 0.2585, 0.3855, 0.9402], ["C", "2i", 0.2575, 0.716, 0.5151], ["C", "2i", 0.2624, 0.5745, 0.5624], ["C", "2i", 0.2721, 0.1334, 0.6229], ["C", "2i", 0.2795, 0.3393, 0.6899], ["C", "2i", 0.3085, 0.0969, 0.754], ["C", "2i", 0.3099, 0.2672, 0.1778], ["C", "2i", 0.3118, 0.2001, 0.7892], ["C", "2i", 0.3226, 0.479, 0.8021], ["C", "2i", 0.3723, 0.3465, 0.0458], ["H", "2i", -0.0097, 0.3797, 0.886], ["H", "2i", 0.082, 0.169, 0.3083], ["H", "2i", 0.1239, 0.7569, 0.8781], ["H", "2i", 0.2144, 0.5692, 0.2705], ["H", "2i", 0.2241, 0.2965, 0.4194], ["H", "2i", 0.2332, 0.9149, 0.3381], ["H", "2i", 0.277, 0.7543, 0.5822], ["H", "2i", 0.3335, -0.0126, 0.8289], ["H", "2i", 0.34, 0.1699, 0.8913], ["H", "2i", 0.4012, 0.2349, 0.2588], ["H", "2i", 0.5089, 0.3784, 0.0239], ["O", "2i", 0.4026, 0.5708, 0.7802], ["N", "2i", 0.2796, 0.4643, 0.6945], ["Br", "2i", 0.1947, 0.8753, 0.1065], ["Br", "2i", 0.2498, 0.9898, 0.5843]], "relaxed_in": "r²SCAN+rVV10", "starting_structure": "a measured one from the Crystallography Open Database"}, "ground_state": {"method": "r²SCAN+rVV10", "program": "dft", "energy_above_hull_meV_per_atom": 252, "band_gap_eV": 2.74, "magnetic_order": "none"}, "notes_on_the_results": {"notes": ["Spin–orbit coupling doesn't change the gap in r²SCAN on this structure, and so is taken not to change HSE06's.", "The remaining notes are on the crystal's structure and ground state.", "Its volume ends 6% smaller than in the measured structure from which it began. The calculation leaves out thermal and zero-point expansion."]}, "run_times": {"this_property": ["HSE06 single point with band energies (68 atoms, 12 k-points, bands at 4 k-points): 37 s on 32 vCPUs (AMD EPYC).", "r²SCAN single point, 2 runs (68 atoms): 11 s (12 k-points) and 17 s (60 k-points) on 16 vCPUs (AMD EPYC).", "r²SCAN single point with band energies, 3 runs (68 atoms, 12 k-points): from 11 s (bands at 30 k-points) to 40 s (bands at 66 k-points) on 16 vCPUs, summing to 66 s.", "r²SCAN+SOC single point with band energies (68 atoms, 12 k-points, with a search for the band edges over many further k-points): 45 s on 16 vCPUs (Intel Xeon).", "Together these used 57 vCPU-minutes.", "Of these, the runs added for a study of the band edges with spin–orbit coupling (methods run: r²SCAN, r²SCAN+SOC) used 37 vCPU-minutes.", "A calculation may also rest on runs that weren't added for it."]}}